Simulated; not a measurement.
{"series": "Loss of vinyl from Sn(vinyl)Z3 as a radical, in the gas", "what_changes": "the ligand Z, which stays", "about": "These values are gathered from the members' own records, and the series may have further members that aren't given here. A pair of members is compared in the methods that have both. The methods disagree on it if two put it in opposite orders, each by more than any stated margin, and it's otherwise too close to tell if one is within that margin. Signs are counted likewise. A percentage is null where the mean size is within the margin. Agreement between methods doesn't show that they're right.", "quantities": [{"quantity": "the reaction's enthalpy at 298 K, in kJ/mol", "methods_and_checks": ["Single points, in Gaussian bases, on PBE0-D3(BJ) structures, with shared vibrational and spin–orbit terms. CCSD(T) is in a triple-zeta basis, with MP2's correction to quadruple zeta. A member may never have been made. The check that follows covers only the members that are marked as within it. On 36 measured main-group bond enthalpies (nearly all to H, halogens or alkyls, and none of them to Ga or In), ωB97M-V is off by a mean of 10 kJ/mol (3.1%), and passes the marks that were set beforehand."], "members": [{"member": "SnH3(vinyl) (Z = H)", "ωB97M-V": 315.1, "PBE0-D3(BJ)": 305.8, "r²SCAN-D4": 287.9, "ωB97M(2)": 321.8, "CCSD(T)": 317.4}, {"member": "SnMe3(vinyl) (Z = Me)", "ωB97M-V": 323.7, "PBE0-D3(BJ)": 312.4, "r²SCAN-D4": 293.8, "ωB97M(2)": 330.1, "CCSD(T)": 326.8}, {"member": "Sn(vinyl)4 (Z = vinyl, vinyl)", "ωB97M-V": 319.6, "PBE0-D3(BJ)": 306.3, "r²SCAN-D4": 285.1, "ωB97M(2)": 325.4, "CCSD(T)": 321.4}, {"member": "Sn(vinyl)Cl3 (Z = Cl)", "ωB97M-V": 309.2, "PBE0-D3(BJ)": 296.3, "r²SCAN-D4": 277.3, "ωB97M(2)": 318.2, "CCSD(T)": 314.3}], "agreement": {"margin": 4.0, "all methods": {"on_each_member's_sign": {"agree": 4, "disagree": 0}, "on_each_pair's_order": {"agree": 4, "disagree": 0, "too_close_to_tell": 2}}, "PBE0-D3(BJ) against ωB97M-V": {"on_each_member's_sign": {"agree": 4, "disagree": 0}, "on_each_pair's_order": {"agree": 5, "disagree": 0, "too_close_to_tell": 1}, "mean_difference": -11.7, "mean_absolute_difference_as_percent_of_the_mean_size": 3.7, "mean_absolute_difference_in_changes_between_members_as_percent_of_their_mean_size": 28.3}, "r²SCAN-D4 against ωB97M-V": {"on_each_member's_sign": {"agree": 4, "disagree": 0}, "on_each_pair's_order": {"agree": 5, "disagree": 0, "too_close_to_tell": 1}, "mean_difference": -30.9, "mean_absolute_difference_as_percent_of_the_mean_size": 9.7, "mean_absolute_difference_in_changes_between_members_as_percent_of_their_mean_size": 49.8}, "ωB97M(2) against ωB97M-V": {"on_each_member's_sign": {"agree": 4, "disagree": 0}, "on_each_pair's_order": {"agree": 4, "disagree": 0, "too_close_to_tell": 2}, "mean_difference": 6.97, "mean_absolute_difference_as_percent_of_the_mean_size": 2.2, "mean_absolute_difference_in_changes_between_members_as_percent_of_their_mean_size": 20.6}, "CCSD(T) against ωB97M-V": {"on_each_member's_sign": {"agree": 4, "disagree": 0}, "on_each_pair's_order": {"agree": 4, "disagree": 0, "too_close_to_tell": 2}, "mean_difference": 3.07, "mean_absolute_difference_as_percent_of_the_mean_size": 1.0, "mean_absolute_difference_in_changes_between_members_as_percent_of_their_mean_size": 22.3}}}, {"quantity": "the length of the bond that breaks, in Å", "methods_and_checks": ["Relaxed in PBE0-D3(BJ), in the DFT code. On 33 measured gas-phase bond lengths, PBE0-D3(BJ) is off by a mean of 0.009 Å (0.5%), and passes the marks that were set beforehand."], "members": [{"member": "SnH3(vinyl) (Z = H)", "PBE0-D3(BJ)": 2.125}, {"member": "SnMe3(vinyl) (Z = Me)", "PBE0-D3(BJ)": 2.136}, {"member": "Sn(vinyl)4 (Z = vinyl, vinyl)", "PBE0-D3(BJ)": 2.133}, {"member": "Sn(vinyl)Cl3 (Z = Cl)", "PBE0-D3(BJ)": 2.103}]}]}